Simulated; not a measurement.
{"formula": "LaMg4Cu", "space_group": "P-62m", "property": "surface energy and work function", "of": {"face": "(1 0 -1 0)", "terminations": ["La, with Mg at 0.66 Å beneath it as cut", "Cu, with Mg at 0.33 Å beneath it as cut"]}, "method": {"name": "r²SCAN on a slab", "program": "dft", "known_error": "In our r²SCAN tests, work functions were 0.2 eV too low on average and up to 0.7 (37 faces of 16 crystals), and five elements' mean surface energies within 21% of measurement; compounds' are untested."}, "notes": ["The surface stress is rough: in our test on one face of a metal, it went from 0.8 to 1.9 N/m with the mesh and the thickness.", "The cut breaks 19.2 La–Mg (3.38 to 3.66 Å), 12.8 Mg–Mg (3.05 to 3.28 Å), 4.3 La–Cu (3.12 Å) and 4.3 Mg–Cu (2.88 Å) bonds per nm², for the two new faces together.", "The slab's two sides differ, so its energy and stress are their means, and any pair of numbers is in the order of the terminations.", "The slab is bare and stoichiometric. A learned potential (PET-OMat) chose its cut and starting positions, from which r²SCAN relaxed it, with its middle held. A reconstruction may have been missed, and no other thickness was tried."], "caution": "The crystal's structure or ground state is in some doubt; see the notes after the results.", "structure": {"cell": {"a": 10.294, "c": 4.562}, "sites": [["La", "3f", 0.4067, 0, 0], ["Mg", "3f", 0.748, 0, 0], ["Mg", "3g", 0.1646, 0, 0.5], ["Mg", "6k", 0.1838, 0.7035, 0.5], ["Cu", "1a", 0, 0, 0], ["Cu", "2c", "1/3", "2/3", 0]], "relaxed_in": "r²SCAN", "starting_structure": "a calculated one from the Materials Project", "slab": {"atoms": 36, "thickness_A": 17.8, "surface_cell": {"a": 4.56, "b": 10.29, "gamma": 90.0}}}, "values": {"mean_surface_energy_J_per_m2": 0.95, "work_function_eV": [2.9, 3.41], "mean_tensile_surface_stress_averaged_over_directions_N_per_m": 0.3, "outer_atoms_move_out_from_slab_middle_A": [{"La": -0.15}, {"Cu": -0.45}]}, "ground_state": {"method": "r²SCAN", "program": "dft", "energy_above_hull_meV_per_atom": 11, "magnetic_order": "none"}, "notes_on_the_results": {"notes": ["Another cut of this face gives 0.99 J/m², as the mean of its two sides.", "Another cut of this face gives 1.01 J/m².", "The remaining notes are on the crystal's structure and ground state.", "Learned potentials relaxed some other structures of this formula and put them higher, and DFT didn't calculate them, so one may still be lower."]}, "run_times": {"this_property": ["The learned potential PET-OMat, first guess at the structure, which DFT may not use (18 atoms): 7 s on 4 vCPUs (AMD EPYC).", "The learned potential PET-OMat, screening and relaxations of candidate slabs, 3 runs (at most 112 atoms): from 30 s (1 face) to 3.4 min (10 faces) on 16 vCPUs (AMD EPYC), summing to 5.2 min.", "r²SCAN relaxation in a fixed cell, 6 runs (cell with vacuum, 4 steps): from 42 s (54 atoms, 16 k-points) to 3.6 min (72 atoms, 16 k-points) on 16 vCPUs (AMD EPYC), summing to 9.3 min.", "r²SCAN single point, 10 runs: from 28 s (18 atoms, 540 k-points) to 3.2 min (72 atoms, 24 k-points, cell with vacuum) on 16 vCPUs (AMD EPYC), summing to 14 min.", "Together these used 7.7 vCPU-hours.", "These runs were for 6 cuts of its faces together."]}}